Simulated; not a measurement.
{"material": "amorphous SiO₂/largely crystalline HfO₂ with an oxide layer of La", "family": "dipole layers between amorphous silica and largely crystalline hafnia", "design": {"dopant": "La", "codopant": null, "share": 50}, "added_cations_1e14_per_cm2": {"La": 7.26}, "method": "Learned potentials made this structure. NEP89 quenched the two films, and PET-MAD relaxed them, and then, with every mass set to 25 u, melted the middle of the stack at 5000 K, held it at 3200 K for 4.5 ps, cooled it to 1400 K in 9 ps and then to 100 K, and relaxed it. r²SCAN at 500 eV (PAW, Γ point, dipole correction) then relaxed it for up to 12 steps, towards 0.12 eV/Å. Atoms tagged 0 stayed where the potentials put them, and those tagged 2 moved as one body. The undoped stacks' and crystalline oxides' values were calculated beforehand in the DFT code, with the same PAW files. A threshold shift is the vacuum step of a blank, which is the same stack with a layer of HfO₂, less this stack's.", "check_against_measurements": "This method missed its check: for six elements, differences between mean shifts were 0.32 V off, where 0.25 was allowed and predicting no change gives 0.44. That supports a large change's direction, and not its size. The other quantities are unchecked.", "limits": "There is no silicon channel, gate metal or fixed charge, and the layer was put at the interface by hand. The potentials have no explicit long-range electrostatics. PET-MAD's energies favour large dipoles more than r²SCAN's do, so it probably exaggerates differences between layers. The slab's free faces can set its gap. The melt's height is fixed by an assumed volume for each oxide, which the added thickness mostly repeats.", "note": "This is one small glass. Its step scatters from glass to glass by 0.6 to 1.2 V, depending on the layer, so only the mean of many is a prediction. A state's shares are as the DFT code divides it among the atoms, and another division would give other shares.", "zero_of_the_shifts": "The blank only adds HfO₂ to HfO₂, which should shift nothing, yet its vacuum step lies 0.26 ± 0.05 V from that of the stack with no layer, for an unknown cause. So the zero of these shifts is unsure by about that much, and those from the blank were mostly more negative than the measured ones.", "threshold_shift_of_all_cells_V": {"mean": -0.573, "standard_error": 0.06, "cells": 127, "mean_from_the_stack_with_no_layer": -0.309}, "r2SCAN": {"vacuum_step_hafnia_less_silica_eV": -1.953, "slab_gap_eV": 3.636, "highest_filled_state_shares": {"O": 0.93, "Si": 0.02, "Hf": 0.0, "La": 0.05}, "lowest_empty_state_shares": {"O": 0.44, "Si": 0.0, "Hf": 0.52, "La": 0.04}, "threshold_shift_V": 0.273, "largest_force_left_eV_per_angstrom": 0.111, "dopants": {"La": {"effective_coordination_number": 5.51, "oxygen_bond_angstrom": 2.42, "share_of_its_oxygens_on_Si": 0.5, "share_of_its_oxygens_on_Hf": 0.53}}, "Si_O_Si_bridges": 41, "oxygens_on_one_Si": 14, "O_O_bonds": 0}, "structure_from_the_learned_potentials": {"cell_angstrom": [10.5, 10.5, 30.0], "elements": "O O Si O O Si O Si Si O O O Si O O O O O O O O O O Si O O O O O Si Si O Si Si O O O O Si O O O O Si Si O Si Si Si O O Si Si O Si O O O Si O O O Si O Si O O Si O O O Si O O Hf O O O Hf O Hf O O O O O O Hf O O Hf O O O O O Hf O Hf O Hf O Hf O Hf Hf O Hf Hf Hf O Hf O O Hf O O Hf O Hf O Hf O O O O O O O O Hf Hf O Hf O O O O Hf O Hf O O O La O La O O O O La O La O O La O La O O La O La", "tags": "10111001000001111011110001100110010111100010001010000010110100100001101012122121121112211211112112221122221222212121212211221221111211122221121211111111111111111111", "positions_angstrom": [[7.902, 2.482, 11.822], [4.267, 9.809, 8.99], [2.236, 9.072, 11.601], [9.668, 4.147, 10.632], [1.307, 4.214, 12.18], [1.011, 0.326, 6.943], [6.202, 9.382, 7.07], [7.798, 9.524, 13.281], [4.406, 6.244, 7.412], [1.91, 1.123, 5.841], [3.037, 5.492, 7.802], [6.726, 3.792, 5.382], [10.164, 8.204, 6.83], [0.888, 6.166, 10.352], [9.05, 5.4, 15.224], [6.728, 6.775, 11.434], [9.139, 8.686, 13.803], [7.624, 4.59, 7.8], [2.33, 8.417, 10.096], [0.969, 7.986, 14.661], [2.199, 1.309, 16.646], [2.463, 0.14, 10.92], [8.337, 10.475, 8.06], [10.288, 6.881, 9.372], [7.386, 8.302, 9.109], [1.704, 3.864, 9.509], [7.642, 9.161, 11.692], [5.408, 3.419, 7.664], [9.9, 5.67, 8.366], [6.447, 5.716, 12.676], [8.226, 4.236, 14.455], [10.489, 1.35, 7.648], [3.357, 1.663, 6.368], [0.774, 4.553, 10.679], [8.288, 2.269, 6.728], [10.313, 1.499, 12.199], [3.841, 1.739, 14.57], [5.725, 7.911, 20.741], [7.686, 7.867, 10.672], [9.252, 4.658, 5.878], [2.946, 2.609, 7.649], [0.332, 9.541, 6.217], [1.77, 3.595, 15.139], [2.288, 4.052, 7.978], [7.985, 3.82, 6.41], [8.599, 2.178, 9.364], [8.299, 3.284, 10.484], [4.647, 9.438, 7.449], [2.731, 9.873, 9.467], [0.233, 6.815, 6.195], [1.908, 10.267, 8.167], [6.268, 4.406, 8.653], [8.918, 1.454, 7.967], [4.84, 5.424, 6.046], [8.926, 1.842, 12.883], [10.433, 8.205, 8.444], [9.204, 2.936, 14.109], [6.857, 4.004, 10.099], [7.622, 9.087, 7.724], [9.154, 7.222, 10.499], [4.16, 0.255, 6.596], [5.475, 5.844, 8.62], [0.246, 9.055, 13.69], [4.175, 7.852, 7.202], [10.364, 5.351, 6.834], [8.543, 8.26, 6.671], [1.026, 4.237, 6.976], [3.613, 0.828, 15.889], [6.211, 6.432, 14.161], [4.233, 2.712, 5.452], [6.683, 9.086, 14.344], [5.255, 3.833, 6.067], [4.844, 0.99, 16.954], [6.744, 0.754, 24.558], [7.092, 2.578, 20.452], [6.747, 4.254, 24.568], [1.492, 0.752, 24.558], [8.192, 0.74, 20.389], [2.788, 9.494, 24.189], [5.915, 9.776, 18.781], [4.493, 4.359, 19.085], [9.514, 2.502, 22.798], [5.631, 0.828, 20.897], [0.52, 9.586, 18.969], [9.178, 0.386, 17.311], [9.185, 7.754, 24.61], [6.792, 6.0, 22.606], [2.077, 3.326, 17.12], [7.005, 3.61, 15.367], [6.788, 9.504, 22.6], [2.154, 6.137, 20.6], [0.551, 4.266, 20.837], [3.022, 0.733, 20.642], [9.709, 8.042, 16.969], [6.793, 2.51, 22.604], [3.887, 4.152, 17.088], [9.898, 4.116, 19.164], [1.54, 5.998, 22.606], [2.79, 2.498, 24.192], [6.744, 7.755, 24.559], [6.867, 9.634, 20.503], [5.707, 4.129, 20.88], [8.04, 9.5, 24.184], [4.26, 9.496, 22.798], [0.126, 0.752, 23.084], [8.041, 2.5, 24.188], [5.446, 7.752, 16.848], [8.041, 6.001, 24.191], [2.789, 5.996, 24.193], [0.126, 7.751, 23.085], [3.934, 7.748, 24.616], [4.457, 0.767, 19.075], [3.938, 4.246, 24.618], [0.663, 2.345, 18.878], [5.374, 7.748, 23.088], [0.501, 7.445, 20.607], [4.263, 5.998, 22.805], [9.772, 0.856, 19.144], [1.492, 7.748, 24.561], [0.129, 4.251, 23.088], [3.084, 4.294, 20.642], [1.983, 9.502, 20.479], [9.185, 0.748, 24.609], [9.512, 9.502, 22.793], [2.999, 7.858, 21.014], [3.933, 0.743, 24.611], [1.543, 2.508, 22.605], [3.321, 6.266, 18.931], [8.32, 8.416, 19.832], [3.248, 2.519, 18.893], [4.758, 7.772, 18.68], [5.38, 4.25, 23.092], [8.569, 2.618, 18.611], [1.936, 2.503, 20.525], [0.72, 8.908, 12.152], [4.265, 2.5, 22.805], [1.539, 9.499, 22.602], [9.188, 4.249, 24.612], [5.374, 0.748, 23.086], [5.89, 2.513, 18.8], [9.867, 7.768, 18.896], [1.496, 4.251, 24.566], [9.105, 5.924, 18.803], [9.513, 6.001, 22.802], [7.23, 1.705, 16.817], [0.87, 4.714, 17.872], [7.678, 7.372, 15.824], [5.186, 4.746, 12.559], [0.472, 0.788, 20.962], [3.248, 9.776, 15.658], [3.351, 8.742, 12.645], [0.945, 9.698, 16.501], [3.137, 6.034, 14.665], [7.326, 6.065, 20.396], [7.83, 4.876, 12.992], [8.418, 4.037, 20.682], [4.324, 8.025, 14.556], [5.811, 5.88, 18.735], [1.709, 1.958, 13.2], [0.598, 0.015, 14.311], [8.112, 0.597, 13.555], [0.972, 5.611, 14.262], [3.343, 9.429, 18.832], [4.538, 4.236, 14.703]]}, "structure_after_r2SCAN": {"cell_angstrom": [10.5, 10.5, 30.0], "elements": "O O Si O O Si O Si Si O O O Si O O O O O O O O O O Si O O O O O Si Si O Si Si O O O O Si O O O O Si Si O Si Si Si O O Si Si O Si O O O Si O O O Si O Si O O Si O O O Si O O Hf O O O Hf O Hf O O O O O O Hf O O Hf O O O O O Hf O Hf O Hf O Hf O Hf Hf O Hf Hf Hf O Hf O O Hf O O Hf O Hf O Hf O O O O O O O O Hf Hf O Hf O O O O Hf O Hf O O O La O La O O O O La O La O O La O La O O La O La", "tags": "10111001000001111011110001100110010111100010001010000010110100100001101012122121121112211211112112221122221222212121212211221221111211122221121211111111111111111111", "positions_angstrom": [[7.904, 2.437, 11.802], [4.267, 9.809, 8.99], [2.258, 8.852, 11.492], [9.668, 4.139, 10.618], [1.346, 4.156, 12.11], [1.011, 0.326, 6.943], [6.202, 9.382, 7.07], [7.879, 9.52, 13.224], [4.406, 6.244, 7.412], [1.91, 1.123, 5.841], [3.037, 5.492, 7.802], [6.726, 3.792, 5.382], [10.164, 8.204, 6.83], [0.894, 6.146, 10.335], [9.184, 5.348, 15.086], [6.766, 6.827, 11.401], [9.206, 8.644, 13.696], [7.624, 4.59, 7.8], [2.353, 8.314, 9.947], [1.05, 7.914, 14.535], [2.463, 1.266, 16.479], [2.472, -0.018, 10.937], [8.337, 10.475, 8.06], [10.288, 6.881, 9.372], [7.386, 8.302, 9.109], [1.707, 3.835, 9.495], [7.697, 9.231, 11.63], [5.408, 3.419, 7.664], [9.9, 5.67, 8.366], [6.564, 5.694, 12.567], [8.366, 4.213, 14.279], [10.489, 1.35, 7.648], [3.357, 1.663, 6.368], [0.769, 4.535, 10.638], [8.288, 2.269, 6.728], [10.336, 1.419, 12.023], [3.968, 1.659, 14.293], [6.017, 7.917, 20.49], [7.726, 7.907, 10.652], [9.252, 4.658, 5.878], [2.946, 2.609, 7.649], [0.332, 9.541, 6.217], [1.927, 3.506, 14.982], [2.288, 4.052, 7.978], [7.985, 3.82, 6.41], [8.599, 2.178, 9.364], [8.296, 3.279, 10.479], [4.647, 9.438, 7.449], [2.731, 9.816, 9.437], [0.233, 6.815, 6.195], [1.908, 10.267, 8.167], [6.268, 4.406, 8.653], [8.918, 1.454, 7.967], [4.84, 5.424, 6.046], [9.004, 1.796, 12.782], [10.433, 8.205, 8.444], [9.36, 2.915, 13.962], [6.862, 3.999, 10.094], [7.622, 9.087, 7.724], [9.179, 7.234, 10.507], [4.16, 0.255, 6.596], [5.475, 5.844, 8.62], [0.316, 8.945, 13.54], [4.175, 7.852, 7.202], [10.364, 5.351, 6.834], [8.543, 8.26, 6.671], [1.026, 4.237, 6.976], [3.819, 0.776, 15.64], [6.356, 6.332, 14.083], [4.233, 2.712, 5.452], [6.766, 9.055, 14.263], [5.255, 3.833, 6.067], [5.088, 0.954, 16.658], [7.09, 0.757, 24.279], [7.393, 2.568, 20.16], [7.093, 4.257, 24.288], [1.839, 0.755, 24.279], [8.492, 0.724, 20.103], [3.134, 9.498, 23.91], [6.209, 9.783, 18.513], [4.78, 4.358, 18.803], [9.86, 2.505, 22.52], [5.938, 0.837, 20.628], [0.785, 9.582, 18.724], [9.519, 0.432, 17.025], [9.532, 7.757, 24.331], [7.138, 6.004, 22.327], [2.315, 3.298, 16.928], [7.143, 3.544, 15.143], [7.135, 9.507, 22.322], [2.414, 6.089, 20.287], [0.862, 4.272, 20.591], [3.326, 0.709, 20.375], [9.859, 8.079, 16.789], [7.139, 2.514, 22.325], [4.129, 4.111, 16.845], [10.181, 4.115, 18.934], [1.887, 6.001, 22.327], [3.137, 2.501, 23.913], [7.091, 7.758, 24.28], [7.16, 9.638, 20.226], [6.023, 4.117, 20.59], [8.386, 9.504, 23.905], [4.607, 9.5, 22.52], [0.473, 0.755, 22.805], [8.387, 2.503, 23.909], [5.637, 7.767, 16.667], [8.387, 6.004, 23.912], [3.136, 5.999, 23.914], [0.472, 7.754, 22.806], [4.28, 7.751, 24.337], [4.743, 0.764, 18.794], [4.285, 4.249, 24.339], [0.963, 2.364, 18.607], [5.721, 7.751, 22.809], [0.804, 7.49, 20.394], [4.609, 6.002, 22.526], [10.073, 0.873, 18.874], [1.839, 7.751, 24.282], [0.476, 4.254, 22.81], [3.392, 4.29, 20.382], [2.285, 9.47, 20.2], [9.532, 0.752, 24.33], [9.858, 9.505, 22.514], [3.309, 7.815, 20.679], [4.28, 0.746, 24.332], [1.889, 2.511, 22.326], [3.605, 6.235, 18.649], [8.583, 8.38, 19.589], [3.552, 2.51, 18.66], [4.99, 7.772, 18.489], [5.726, 4.254, 22.813], [8.86, 2.617, 18.359], [2.248, 2.482, 20.261], [0.728, 8.701, 12.001], [4.612, 2.504, 22.526], [1.885, 9.502, 22.323], [9.535, 4.252, 24.333], [5.721, 0.752, 22.807], [6.182, 2.479, 18.511], [10.141, 7.766, 18.679], [1.842, 4.254, 24.287], [9.407, 5.916, 18.566], [9.86, 6.004, 22.523], [7.499, 1.632, 16.52], [1.229, 4.771, 17.743], [7.838, 7.325, 15.715], [5.309, 4.739, 12.377], [0.778, 0.818, 20.682], [3.435, 9.729, 15.411], [3.369, 8.437, 12.493], [1.164, 9.682, 16.27], [3.292, 5.924, 14.512], [7.602, 6.047, 20.108], [7.968, 4.866, 12.824], [8.73, 4.023, 20.438], [4.479, 7.913, 14.396], [6.105, 5.869, 18.452], [1.791, 1.866, 12.975], [0.72, -0.076, 14.071], [8.217, 0.584, 13.557], [1.138, 5.55, 14.139], [3.612, 9.424, 18.56], [4.678, 4.086, 14.457]]}, "run_times": ["melt and quench of 2 cells with the learned potential PET-MAD, 64 runs (164 atoms): 2,375 to 5,383 s each on 4 vCPUs (AMD EPYC, Intel Xeon).", "r²SCAN relaxation, 128 runs (164 atoms): 133 to 978 s each on 16 vCPUs (AMD EPYC, Intel Xeon).", "HSE06 single point, 4 runs (164 atoms): 462 to 799 s each on 16 vCPUs (AMD EPYC, Intel Xeon)."]}